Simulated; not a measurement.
{"formula": "K2NaGaSb2", "space_group": "Ibam", "property": "orbital make-up of the electronic states", "method": {"name": "r²SCAN+rVV10, with Löwdin's projections of the states", "program": "our DFT code", "known_error": "In our tests on 61 crystals, our DFT code and VASP agreed within 0.05 eV on a centre and 1 point on a share nine times in ten, but another choice of orbitals often changes a share by 10 to 60% of itself, and typically moves a centre by 0.1 eV, or by 0.3 for an early metal's d and 0.7 for a metal's p."}, "notes": ["Our DFT code projects the states on free atoms' orbitals, made orthogonal by Löwdin's method, and our own script averages over energy, so counts and shares are approximate.", "A shell's centre is the mean energy of the middle 80% of its filled states, over all its element's atoms, and its marks are the means around their 10% and 90% points. Its count includes its share of the bonds, so a formally empty shell has one too.", "Energies are from the valence-band top, and states are counted down to −17 eV. A shell may have gaps between its marks, so its centre is a mean and needn't be a level. Weight in a distant band can pull a mark far out, and the centre too.", "The shares of the highest filled and the lowest empty state are means over any states that are degenerate with them. Those within 0.3 eV can differ, since a flatter band nearby can outweigh that state.", "The rest of the states lies in shells that aren't named, such as most elements' outer s, or in no orbital, as between the atoms. Most metals' empty p shells aren't projected on, so their neighbours' counts and shares take in part of that weight.", "These states are calculated without spin–orbit coupling, which would split Sb 5p.", "The remaining notes are on the crystal's structure and ground state.", "Without spin–orbit coupling, a narrow gap in r²SCAN+rVV10 of a compound of Sb, Te, Hg or Tl can be too wide as well as too narrow.", "With spin–orbit coupling a gap in r²SCAN+rVV10 is usually too narrow, so it needn't be nearer the real one than the gap without."], "structure": {"cell": {"a": 7.013, "b": 15.556, "c": 7.021}, "sites": [["K", "8j", 0.2366, 0.1689, 0], ["Na", "4a", 0, 0, 0.25], ["Ga", "4b", 0.5, 0, 0.25], ["Sb", "8j", 0.2064, 0.4007, 0]], "relaxed_in": "r²SCAN+rVV10", "starting_structure": "a calculated one from the Open Quantum Materials Database"}, "values": {"filled_shells": {"K 3p": {"electrons_per_atom": 6.0, "centre_eV": -14.76, "lower_mark_eV": -14.8, "upper_mark_eV": -14.7}, "Ga 4s": {"electrons_per_atom": 1.2, "centre_eV": -6.26, "lower_mark_eV": -9.9, "upper_mark_eV": -4.5}, "Ga 4p": {"electrons_per_atom": 2.0, "centre_eV": null, "lower_mark_eV": null, "upper_mark_eV": -1.2}, "Sb 5s": {"electrons_per_atom": 1.6, "centre_eV": -8.36, "lower_mark_eV": -9.8, "upper_mark_eV": -4.8}, "Sb 5p": {"electrons_per_atom": 4.2, "centre_eV": -1.4, "lower_mark_eV": -3.9, "upper_mark_eV": -0.3}}, "shares_within_0.3_eV_of_the_valence_band_top_percent": {"Sb 5p": 94, "Ga 4p": 1, "the rest": 5}, "shares_within_0.3_eV_of_the_conduction_band_bottom_percent": {"Sb 5p": 37, "Ga 4s": 29, "Ga 4p": 4, "Sb 5s": 2, "the rest": 28}, "shares_of_the_highest_filled_state_percent": {"Sb 5p": 97, "the rest": 3}, "shares_of_the_lowest_empty_state_percent": {"Sb 5p": 37, "Ga 4s": 29, "Ga 4p": 2, "Sb 5s": 2, "the rest": 30}}, "ground_state": {"method": "r²SCAN+rVV10", "program": "our DFT code", "energy_above_hull_meV_per_atom": 0, "magnetic_order": "none"}, "notes_on_the_results": {"notes": ["Part of Ga 4p lies far down, among the s bands, which pull its lower mark down to −8.8 eV, and can pull its centre too, which comes out at −3.67 eV, so neither is given as a value.", "The highest energy at which K 3p holds most of the states is −14.68 eV, and the next band begins 4.50 eV above that."]}, "run_times": {"this_property": ["Our DFT code, r²SCAN+rVV10 single point with density of states (12 atoms, 5×5×5 k-mesh, 9×9×9 k-mesh for the density of states): 34 s on 16 vCPUs (Intel Xeon)."]}}